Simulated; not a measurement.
{"formula": "AgPd(IO3)3", "space_group": "P-1", "property": "the band gap in LAK, TASK, mTASK or HLE17, semilocal stand-ins for a hybrid", "method": {"name": "a meta-GGA made for gaps, starting from the crystal as relaxed in r²SCAN", "program": "VASP 6.6.1", "settings": {"functional": "TASK"}, "run_in": "TASK", "in_general": "Each meta-GGA is self-consistent on the ground state's structure and magnetic order, without spin–orbit coupling. Against measured gaps, our mean signed errors for s–p semiconductors and for insulators over 4.5 eV were: TASK +0.1 and −0.5 eV, mTASK +0.4 and +0.5, LAK −0.2 and −2.4, HLE17 −0.3 and −1.7, and r²SCAN −0.6 and −2.5. All were low for oxides with empty d shells, and TASK averaged −0.7 in oxides and fluorides. VASP gives the levels, and our own scripts find the band edges. Any check in GPAW calls Libxc through a wrapper of our own for LAK and HLE17, and makes some of its PAW files afresh."}, "structure": {"cell": {"a": 7.385, "b": 8.078, "c": 8.519, "alpha": 63.18, "beta": 76.7, "gamma": 82.74}, "sites": [["Ag", "2i", 0.3085, 0.164, 0.1635], ["Pd", "1a", 0, 0, 0], ["Pd", "1b", 0, 0, 0.5], ["I", "2i", 0.2588, 0.6448, 0.7632], ["I", "2i", 0.2815, 0.2054, 0.5992], ["I", "2i", 0.3045, 0.7114, 0.2145], ["O", "2i", 0.0817, 0.2222, 0.7703], ["O", "2i", 0.107, 0.861, 0.7236], ["O", "2i", 0.137, 0.2272, 0.438], ["O", "2i", 0.2198, 0.56, 0.0018], ["O", "2i", 0.2724, 0.9329, 0.014], ["O", "2i", 0.3253, 0.4466, 0.5065], ["O", "2i", 0.3319, 0.828, 0.3469], ["O", "2i", 0.4512, 0.3282, 0.8649], ["O", "2i", 0.4781, 0.764, 0.6874]], "relaxed_in": "r²SCAN", "starting_structure": "a measured one from the Crystallography Open Database"}, "values": {"band_gap_in_TASK_in_eV": 2.02, "excess_of_the_least_direct_gap_over_the_band_gap_in_TASK_in_eV": 0.06}, "notes_on_the_results": {"notes": ["Band gap in TASK, by VASP, on the structure that r²SCAN gave: 2.02 eV, indirect, from the zone-boundary point k = (0, 0.5, 0) to the zone-boundary point k = (0.5, 0, 0.5). The least direct gap is 2.08 eV, at the zone-boundary point k = (0.5, 0, 0.5). Here k is in the reciprocal axes of the conventional cell.", "Band gap in r²SCAN itself, by our DFT code in the ground state: 1.87 eV, indirect, from the zone-boundary point k = (0, 0.5, 0) to the zone-boundary point k = (0.5, 0, 0.5)."]}, "run_times": {"this_calculation": ["VASP, TASK ground state and band-edge search (28 atoms, 3×3×3 k-mesh): 26 min on 16 vCPUs (Intel Xeon)."]}}